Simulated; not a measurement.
{"material": "amorphous SiO₂/largely crystalline HfO₂ with an oxide layer of 75% Be and 25% Y", "family": "dipole layers between amorphous silica and largely crystalline hafnia", "design": {"dopant": "Be", "codopant": "Y", "share": 25}, "added_cations_1e14_per_cm2": {"Be": 5.44, "Y": 1.81}, "method": "Learned potentials made this structure. NEP89 quenched the two films, and PET-MAD relaxed them, and then, with every mass set to 25 u, melted the middle of the stack at 5000 K, held it at 3200 K for 4.5 ps, cooled it to 1400 K in 9 ps and then to 100 K, and relaxed it. r²SCAN at 500 eV (PAW, Γ point, dipole correction) then relaxed it for up to 12 steps, towards 0.12 eV/Å. Atoms tagged 0 stayed where the potentials put them, and those tagged 2 moved as one body. The undoped stacks' and crystalline oxides' values were calculated beforehand in the DFT code, with the same PAW files. A threshold shift is the vacuum step of a blank, which is the same stack with a layer of HfO₂, less this stack's.", "check_against_measurements": "This method missed its check: for six elements, differences between mean shifts were 0.32 V off, where 0.25 was allowed and predicting no change gives 0.44. That supports a large change's direction, and not its size. The other quantities are unchecked. No measured shift was compared for Be. Measured with Y alone, in other stacks: −0.14 V for 0.1 nm of its oxide, and −0.22 V for 0.7 nm (Zheng et al., IEEE Transactions on Electron Devices, 2022).", "limits": "There is no silicon channel, gate metal or fixed charge, and the layer was put at the interface by hand. The potentials have no explicit long-range electrostatics. PET-MAD's energies favour large dipoles more than r²SCAN's do, so it probably exaggerates differences between layers. The slab's free faces can set its gap. The melt's height is fixed by an assumed volume for each oxide, which the added thickness mostly repeats.", "note": "This is one small glass. Its step scatters from glass to glass by 0.6 to 1.2 V, depending on the layer, so only the mean of many is a prediction. A state's shares are as the DFT code divides it among the atoms, and another division would give other shares.", "zero_of_the_shifts": "The blank only adds HfO₂ to HfO₂, which should shift nothing, yet its vacuum step lies 0.26 ± 0.05 V from that of the stack with no layer, for an unknown cause. So the zero of these shifts is unsure by about that much, and those from the blank were mostly more negative than the measured ones. This layer's mean shift is negative from the blank and positive from the stack with no layer, so the calculation doesn't show which way it moves a threshold.", "threshold_shift_of_all_cells_V": {"mean": -0.084, "standard_error": 0.073, "cells": 128, "mean_from_the_stack_with_no_layer": 0.18}, "r2SCAN": {"vacuum_step_hafnia_less_silica_eV": -1.626, "slab_gap_eV": 4.285, "highest_filled_state_shares": {"Si": 0.0, "O": 0.94, "Hf": 0.06, "Be": 0.0, "Y": 0.0}, "lowest_empty_state_shares": {"Si": 0.01, "O": 0.43, "Hf": 0.53, "Be": 0.01, "Y": 0.01}, "threshold_shift_V": -0.291, "largest_force_left_eV_per_angstrom": 0.277, "dopants": {"Be": {"effective_coordination_number": 2.76, "oxygen_bond_angstrom": 1.525, "share_of_its_oxygens_on_Si": 0.88, "share_of_its_oxygens_on_Hf": 0.38}, "Y": {"effective_coordination_number": 5.08, "oxygen_bond_angstrom": 2.232, "share_of_its_oxygens_on_Si": 0.33, "share_of_its_oxygens_on_Hf": 0.67}}, "Si_O_Si_bridges": 39, "oxygens_on_one_Si": 18, "O_O_bonds": 0}, "structure_from_the_learned_potentials": {"cell_angstrom": [10.5, 10.5, 28.0], "elements": "Si Si O O Si O Si O O O O O Si O O O Si O O O O Si O O Si O O O O O Si O O O O O O Si O O Si O O O Si O O O O O O Si O Si O O O Si O Si Si O Si Si Si Si Si O Si O Si O O O O Hf O Hf O O Hf O O Hf Hf Hf O Hf Hf O Hf O O O O O O O O Hf Hf O O O Hf Hf O Hf O O O O O Hf O O Hf Hf O O O Hf O O O O O Hf O O O Hf Hf O O O O Hf Hf Hf O O O O O Be Be O Be O Be Y O O O Be O Be O Y O", "tags": "11101100101010010100111100111001100011101110011100100000011110100000011022212222111112112111122221212221221222112112221111211121112221221121212111111111111111111", "positions_angstrom": [[8.006, 10.47, 12.578], [8.151, 5.19, 10.365], [9.503, 5.406, 11.224], [8.092, 8.083, 7.728], [0.287, 3.077, 8.983], [3.945, 9.625, 13.39], [3.524, 4.917, 7.753], [3.116, 3.634, 6.809], [9.578, 7.71, 9.895], [4.098, 6.416, 5.261], [2.988, 3.312, 11.658], [0.769, 2.7, 5.832], [9.853, 8.78, 11.046], [2.774, 8.664, 6.231], [2.64, 6.227, 7.394], [7.794, 1.345, 9.481], [5.498, 5.743, 5.894], [0.677, 4.533, 9.435], [1.29, 6.825, 5.306], [4.812, 10.078, 5.825], [4.79, 9.862, 10.752], [3.214, 4.745, 10.912], [9.776, 3.7, 14.957], [2.74, 0.868, 10.368], [6.309, 0.128, 6.02], [5.06, 5.32, 7.4], [0.962, 9.346, 14.236], [1.855, 5.62, 11.416], [3.458, 4.625, 9.345], [6.863, 2.955, 7.463], [2.055, 2.389, 6.788], [5.132, 1.634, 9.287], [10.468, 7.885, 12.27], [10.346, 6.828, 7.647], [1.585, 2.335, 8.347], [8.13, 5.674, 8.741], [8.345, 1.486, 12.05], [8.558, 2.174, 10.615], [2.906, 2.112, 14.28], [6.619, 6.899, 5.837], [10.483, 2.613, 15.864], [10.177, 2.207, 10.25], [5.532, 7.83, 12.354], [3.594, 10.123, 8.26], [2.75, 7.057, 6.0], [6.935, 6.05, 11.002], [4.411, 5.593, 11.645], [6.417, 10.283, 12.823], [6.418, 1.572, 5.26], [9.166, 7.465, 5.406], [5.058, 3.25, 13.179], [3.431, 10.082, 6.654], [10.021, 4.987, 5.895], [7.791, 7.989, 6.12], [2.642, 0.963, 6.29], [6.151, 4.342, 5.286], [6.517, 0.387, 7.605], [0.465, 7.843, 13.777], [6.716, 5.711, 16.779], [4.089, 0.388, 9.653], [3.466, 3.186, 13.225], [9.66, 3.036, 7.815], [5.831, 6.26, 12.137], [9.029, 7.041, 8.567], [10.364, 6.546, 6.036], [6.956, 3.012, 5.83], [6.589, 1.735, 8.49], [8.534, 3.008, 5.433], [9.867, 3.431, 6.241], [6.936, 7.385, 18.796], [5.149, 9.42, 12.282], [7.341, 9.453, 5.567], [5.924, 7.483, 22.734], [8.317, 9.232, 20.726], [3.117, 0.482, 22.681], [8.114, 2.342, 18.641], [5.595, 2.233, 20.923], [9.734, 0.479, 21.212], [5.924, 0.483, 22.734], [3.067, 9.234, 20.724], [8.174, 5.646, 18.623], [9.278, 9.262, 17.081], [1.933, 7.033, 13.899], [2.652, 2.429, 18.663], [3.239, 5.788, 15.473], [7.068, 9.232, 22.311], [9.416, 7.467, 19.075], [5.464, 0.588, 17.473], [4.482, 7.483, 21.207], [1.616, 4.049, 18.898], [7.982, 9.195, 18.647], [8.414, 9.395, 11.429], [4.099, 7.596, 15.551], [5.595, 5.732, 20.922], [3.066, 2.234, 20.725], [0.675, 0.479, 22.737], [3.066, 5.736, 20.725], [2.753, 4.679, 13.774], [8.365, 3.984, 22.686], [5.42, 3.96, 17.349], [1.82, 5.73, 22.312], [5.924, 3.984, 22.735], [0.345, 9.231, 20.924], [6.965, 0.52, 18.85], [7.069, 5.732, 22.312], [1.82, 2.23, 22.312], [9.327, 3.963, 19.162], [7.069, 2.232, 22.312], [0.674, 3.981, 22.74], [3.115, 3.982, 22.68], [6.567, 2.253, 17.008], [6.88, 4.02, 18.769], [8.316, 2.234, 20.727], [2.994, 9.208, 15.041], [4.801, 4.445, 15.409], [3.116, 7.483, 22.683], [9.732, 7.48, 21.212], [4.483, 3.984, 21.208], [1.498, 9.228, 16.811], [4.214, 3.836, 19.048], [1.741, 5.864, 16.702], [2.586, 5.729, 18.686], [0.344, 5.73, 20.925], [1.714, 7.543, 18.807], [1.649, 0.6, 18.606], [6.381, 9.253, 17.101], [0.344, 2.231, 20.927], [2.803, 9.307, 18.537], [9.292, 5.699, 16.993], [9.453, 0.428, 19.078], [0.676, 7.48, 22.737], [1.821, 9.229, 22.311], [9.732, 3.98, 21.213], [6.389, 5.576, 13.551], [8.365, 7.483, 22.686], [8.366, 0.481, 22.684], [4.213, 0.467, 19.052], [5.561, 7.397, 17.352], [4.484, 0.484, 21.209], [0.06, 0.254, 17.377], [5.595, 9.233, 20.921], [1.511, 2.775, 16.487], [8.316, 5.734, 20.727], [3.924, 2.29, 16.969], [8.92, 10.192, 13.855], [2.113, 5.81, 12.925], [5.538, 4.352, 14.044], [3.853, 10.019, 16.642], [0.42, 5.279, 10.71], [9.552, 2.139, 17.157], [1.368, 0.441, 10.425], [0.125, 7.396, 17.179], [0.389, 9.909, 10.64], [0.178, 1.033, 15.347], [7.824, 3.612, 10.49], [2.838, 2.363, 15.776], [9.939, 7.137, 14.792], [10.282, 10.428, 14.368], [4.174, 5.734, 17.399], [8.522, 5.466, 15.057], [4.283, 7.847, 18.861]]}, "structure_after_r2SCAN": {"cell_angstrom": [10.5, 10.5, 28.0], "elements": "Si Si O O Si O Si O O O O O Si O O O Si O O O O Si O O Si O O O O O Si O O O O O O Si O O Si O O O Si O O O O O O Si O Si O O O Si O Si Si O Si Si Si Si Si O Si O Si O O O O Hf O Hf O O Hf O O Hf Hf Hf O Hf Hf O Hf O O O O O O O O Hf Hf O O O Hf Hf O Hf O O O O O Hf O O Hf Hf O O O Hf O O O O O Hf O O O Hf Hf O O O O Hf Hf Hf O O O O O Be Be O Be O Be Y O O O Be O Be O Y O", "tags": "11101100101010010100111100111001100011101110011100100000011110100000011022212222111112112111122221212221221222112112221111211121112221221121212111111111111111111", "positions_angstrom": [[8.073, 10.64, 12.506], [8.153, 5.31, 10.382], [9.558, 5.488, 11.161], [8.092, 8.083, 7.728], [0.29, 3.149, 8.965], [3.98, 10.098, 13.181], [3.524, 4.917, 7.753], [3.116, 3.634, 6.809], [9.516, 7.774, 9.879], [4.098, 6.416, 5.261], [3.157, 3.411, 11.762], [0.769, 2.7, 5.832], [9.896, 9.049, 10.753], [2.774, 8.664, 6.231], [2.64, 6.227, 7.394], [7.774, 1.473, 9.529], [5.498, 5.743, 5.894], [0.728, 4.62, 9.318], [1.29, 6.825, 5.306], [4.812, 10.078, 5.825], [4.93, 9.945, 10.634], [3.291, 4.816, 10.929], [9.823, 4.454, 14.642], [2.797, 0.892, 10.368], [6.309, 0.128, 6.02], [5.06, 5.32, 7.4], [1.054, 9.823, 14.069], [1.878, 5.618, 11.382], [3.491, 4.633, 9.358], [6.863, 2.955, 7.463], [2.055, 2.389, 6.788], [5.111, 1.704, 9.222], [10.723, 8.391, 11.989], [10.346, 6.828, 7.647], [1.585, 2.335, 8.347], [8.13, 5.674, 8.741], [8.347, 1.691, 12.084], [8.519, 2.361, 10.637], [2.865, 2.218, 14.368], [6.619, 6.899, 5.837], [10.305, 3.262, 15.552], [10.122, 2.433, 10.28], [5.442, 8.009, 12.349], [3.594, 10.123, 8.26], [2.75, 7.057, 6.0], [7.005, 6.314, 10.957], [4.492, 5.697, 11.62], [6.501, 10.386, 12.762], [6.418, 1.572, 5.26], [9.166, 7.465, 5.406], [5.023, 3.509, 13.595], [3.431, 10.082, 6.654], [10.021, 4.987, 5.895], [7.791, 7.989, 6.12], [2.642, 0.963, 6.29], [6.151, 4.342, 5.286], [6.517, 0.387, 7.605], [0.578, 8.317, 13.53], [6.515, 6.66, 16.762], [4.127, 0.436, 9.606], [3.452, 3.419, 13.372], [9.66, 3.036, 7.815], [5.866, 6.475, 12.068], [9.029, 7.041, 8.567], [10.364, 6.546, 6.036], [6.956, 3.012, 5.83], [6.589, 1.735, 8.49], [8.534, 3.008, 5.433], [9.867, 3.431, 6.241], [6.764, 8.35, 18.664], [5.188, 9.622, 12.201], [7.341, 9.453, 5.567], [5.74, 8.433, 22.572], [8.132, 10.182, 20.565], [2.932, 1.432, 22.519], [7.983, 3.283, 18.458], [5.411, 3.183, 20.761], [9.549, 1.429, 21.05], [5.739, 1.433, 22.572], [2.883, 10.183, 20.562], [7.994, 6.604, 18.447], [9.179, 10.18, 16.938], [1.86, 7.253, 13.637], [2.493, 3.301, 18.542], [3.096, 6.602, 15.303], [6.884, 10.182, 22.149], [9.259, 8.381, 18.887], [5.354, 1.527, 17.356], [4.298, 8.432, 21.045], [1.432, 4.912, 18.664], [7.844, 10.121, 18.47], [8.508, 9.675, 11.275], [3.783, 8.504, 15.414], [5.411, 6.682, 20.76], [2.882, 3.184, 20.563], [0.49, 1.429, 22.575], [2.882, 6.686, 20.563], [2.629, 4.846, 13.862], [8.18, 4.933, 22.524], [5.278, 4.933, 17.27], [1.635, 6.68, 22.15], [5.739, 4.934, 22.574], [0.16, 10.181, 20.762], [6.831, 1.457, 18.71], [6.885, 6.682, 22.15], [1.635, 3.18, 22.15], [9.172, 4.892, 18.966], [6.884, 3.181, 22.15], [0.49, 4.93, 22.578], [2.93, 4.932, 22.518], [6.422, 3.225, 16.882], [6.721, 4.952, 18.681], [8.132, 3.183, 20.566], [2.967, 10.282, 14.847], [4.734, 5.387, 15.305], [2.932, 8.433, 22.521], [9.548, 8.43, 21.05], [4.299, 4.933, 21.046], [1.366, 10.22, 16.643], [4.009, 4.803, 18.908], [1.589, 6.69, 16.523], [2.407, 6.6, 18.512], [0.16, 6.68, 20.763], [1.562, 8.447, 18.579], [1.498, 1.476, 18.559], [6.274, 10.186, 16.956], [0.159, 3.181, 20.765], [2.653, 10.22, 18.374], [9.102, 6.611, 16.788], [9.312, 1.403, 18.911], [0.492, 8.43, 22.575], [1.636, 10.179, 22.149], [9.548, 4.93, 21.051], [6.504, 5.835, 13.456], [8.181, 8.433, 22.525], [8.181, 1.431, 22.523], [4.073, 1.434, 18.915], [5.377, 8.353, 17.225], [4.299, 1.434, 21.047], [-0.045, 1.182, 17.247], [5.41, 10.183, 20.759], [1.282, 3.238, 16.348], [8.132, 6.684, 20.565], [3.762, 3.182, 16.852], [8.985, 10.32, 13.764], [1.958, 5.869, 12.902], [5.494, 4.828, 14.11], [3.778, 10.885, 16.58], [0.471, 5.322, 10.622], [9.309, 2.965, 16.84], [1.455, 0.476, 10.031], [-0.008, 8.299, 16.959], [0.316, 10.108, 10.016], [-0.09, 1.691, 15.028], [7.722, 3.77, 10.593], [2.681, 2.894, 15.771], [9.957, 7.757, 14.53], [10.26, 10.869, 14.269], [3.997, 6.674, 17.253], [8.528, 6.166, 14.821], [4.137, 8.778, 18.752]]}, "run_times": ["melt and quench of 2 cells with the learned potential PET-MAD, 64 runs (161 atoms): 2,073 to 7,025 s each on 4 vCPUs (AMD EPYC, Intel Xeon).", "r²SCAN relaxation, 128 runs (161 atoms): 112 to 794 s each on 16 vCPUs (AMD EPYC, Intel Xeon).", "HSE06 single point, 4 runs (161 atoms): 350 to 705 s each on 16 vCPUs (AMD EPYC, Intel Xeon)."]}